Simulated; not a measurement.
{"formula": "Sc6Ag5Sn", "space_group": "Immm", "property": "optical response and colour of a metal", "method": {"name": "r²SCAN", "program": "dft", "known_error": "In our tests on 21 metals, its reflectance near 633 nm missed the measured one by 4 percentage points in the median, but by 19 to 28 in copper, TiN and AuAl₂, and in an earlier test by 38 in VN."}, "notes": ["The spectrum is that of independent particles, without local fields or spin–orbit coupling. The free electrons' damping isn't calculated, but taken as 0.1 eV. The transitions between bands are smeared by 0.1 eV, and their lifetimes, which would smooth peaks and dips, are left out.", "A reflectance is a flat surface's at normal incidence, and the colour is that of its mirror reflection in daylight. They and ε are means over polarisations. The film is free-standing and has that mean ε, and the sunlight is AM1.5G. The sphere is far smaller than the wavelength, and a value for a range is a mean over photon energy.", "r²SCAN puts the filled d bands of Ag too high, so any transitions from them begin too low, in a true metal by some tenths of an eV.", "The lowest plasmon is taken as the first energy at which ε₁ rises through zero with an ε₂ under 2, or under 5 if that zero is sharp. The strongest peak of energy loss can lie far higher. Over 8 eV ε₁ often grazes zero, so the plasmon can be many eV wide, and another zero could have counted. Its energy hasn't been tested against measurement."], "structure": {"cell": {"a": 4.854, "b": 6.909, "c": 14.594}, "sites": [["Sc", "4g", 0, 0.2416, 0], ["Sc", "8l", 0, 0.2546, 0.3302], ["Ag", "2b", 0, 0.5, 0.5], ["Ag", "4i", 0, 0, 0.1654], ["Ag", "4j", 0.5, 0, 0.3323], ["Sn", "2c", 0.5, 0.5, 0]], "relaxed_in": "r²SCAN", "starting_structure": "a calculated one from the Alexandria database"}, "values": {"unscreened_plasma_energy_of_free_electrons_eV": 3.63, "least_unscreened_plasma_energy_over_polarisations_eV": 2.99, "polarisation_of_plasmon_and_onset": "along c", "lowest_plasmon_eV": 11.38, "interband_onset_eV": null, "reflectance_percent": {"450 nm": 40, "550 nm": 38, "633 nm": 44, "650 nm": 45}, "permittivity_at_633_nm": {"ε1": -0.58, "ε2": 11}, "interband_ε2": {"0.5 eV": 53, "0.75 eV": 18, "1 eV": 16, "1.25 eV": 14, "1.5 eV": 12, "2 eV": 10, "3 eV": 9.2, "5 eV": 7.8}, "plasmonic_quality_−ε1/ε2_at_633_nm": 0.06, "colour_CIELAB": {"L*": 69, "a*": 4, "b*": 0, "C*": 4}, "sunlight_absorbed_by_an_opaque_piece_percent": 47, "daylight_through_a_10_nm_film_percent": 42, "width_of_hyperbolic_range_eV": 0.0, "absorption_of_a_small_sphere_in_water_um2_per_um3": {"400 to 700 nm": 22, "700 to 1350 nm": 10}, "mean_interband_ε2_from_800_to_2500_nm": 19}, "ground_state": {"method": "r²SCAN", "program": "dft", "energy_above_hull_meV_per_atom": 31, "magnetic_order": "none"}, "notes_on_the_results": {"notes": ["The free electrons' plasma energy is 3.63 eV (3.8 along a, 3.0 along b and 4.0 along c). The plasmon is given for light polarised along c, where the crystal conducts best. That polarisation's ε₁ first rises through zero at 2.09 eV, but with an ε₂ of 9.4 that is too damped to count as a plasmon. The lowest zero that is sharp, or has little loss, is the plasmon at 11.38 eV.", "Up to 8 eV, the mean ε₂ of the transitions between bands has local peaks of 9.0 at 4.8 eV and 9.4 at 6.2 eV. For light polarised along c, the ε₂ of the transitions between bands is already over 1 at 0.3 eV, the lowest energy that is looked at, so no onset is given. A clear window, in which it stays under 1 just above the plasmon, is looked for only where the plasmon lies under 5 eV.", "At 633 nm, by axis, ε is 0.20 + 10i along a, −1.7 + 11i along b and −0.26 + 10i along c. Depending on the polarisation, it reflects 42% along a, 48% along b and 43% along c, a contrast of 6 points.", "The absorption of a small sphere of it in water has no strong, clear peak between 0.5 and 5 eV, but rises to 56 μm² per μm³ by 5 eV. The sphere's plasmon needs ε₁ near −3.5 and a small ε₂.", "From 1.92 eV to 2.14 eV, ε₁ is negative for one polarisation and positive for another, and that is the widest of several such stretches. But to count as hyperbolic it has to be larger in size than ε₂ in both, and no such range is 0.05 eV wide. Within that stretch it comes nearest at 2.07 eV, where ε is 0.78 + 9.7i along a, −0.83 + 9.9i along b and −0.08 + 9.6i along c."]}, "run_times": {"this_property": ["r²SCAN single point with independent-particle optics (12 atoms, 243 k-points, 190 bands, k·p interpolation between the k-points): 2.8 min on 4 vCPUs (AMD EPYC)."]}}